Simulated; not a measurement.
{"formula": "Ti3Ni12Sb", "space_group": "P4/mmm", "property": "plasma frequency and Fermi velocity", "method": {"name": "r²SCAN", "program": "The DFT code and BoltzTraP2 26.3.1", "known_error": "In our tests on 28 metals, its plasma frequencies missed the measured ones by 13% in the median and were mostly too high, most of all in the magnets Fe and FeSn, at 1.7 and 2.6 times the measured."}, "notes": ["BoltzTraP2 interpolated the bands from 300 irreducible k-points. The sums over the Fermi surface are at 300 K, without spin–orbit coupling. The plasma frequency is Drude's, unscreened. All electrons are taken to have one mean free path λ, which isn't calculated. Correlations that make electrons heavier are left out."], "structure": {"cell": {"a": 3.604, "c": 14.398}, "sites": [["Ti", "1a", 0, 0, 0], ["Ti", "2g", 0, 0, 0.2456], ["Ni", "1c", 0.5, 0.5, 0], ["Ni", "1d", 0.5, 0.5, 0.5], ["Ni", "2h", 0.5, 0.5, 0.2458], ["Ni", "4i", 0, 0.5, 0.1225], ["Ni", "4i", 0, 0.5, 0.3673], ["Sb", "1b", 0, 0, 0.5]], "relaxed_in": "r²SCAN", "starting_structure": "a calculated one from the Alexandria database"}, "values": {"plasma_frequency_eV": 1.76, "rms_fermi_velocity_1e5_m_per_s": 1.79, "resistivity_times_mean_free_path_1e-16_ohm_m2": 31.8, "lowest_plasma_frequency_eV": 0.95, "highest_plasma_frequency_eV": 2.04, "resistivity_times_mean_free_path_along_best_axis_1e-16_ohm_m2": 23.6, "resistivity_times_mean_free_path_along_worst_axis_1e-16_ohm_m2": 104}, "ground_state": {"method": "r²SCAN", "program": "dft", "energy_above_hull_meV_per_atom": 20, "magnetic_order": "none"}, "notes_on_the_results": {"notes": ["The plasma frequency is 2.04 eV in the ab plane and 0.95 along c, with a root mean square of 1.76. On their own k-mesh, these sums have 0.43 states per eV and atom at the Fermi level.", "The resistivity times λ is 23.6 × 10⁻¹⁶ Ω m² in the ab plane and 104 along c, with a harmonic mean of 31.8."]}, "run_times": {"this_property": ["r²SCAN single point with band energies, 5 runs (16 atoms, 256 k-points): from 14 s (bands at 56 k-points) to 1.9 min (bands at 320 k-points) on 16 vCPUs (Intel Xeon), summing to 3.4 min.", "BoltzTraP2, band interpolation and Boltzmann transport, 3 runs (16 atoms): from 3 s (11 bands, 56 irreducible k-points) to 4 s (12 bands, 300 irreducible k-points) on 4 vCPUs (AMD EPYC), summing to 10 s.", "Together these used 55 vCPU-minutes."]}}